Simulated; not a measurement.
{"material": "monolayer h-BN on Td-MoTe₂", "family": "monolayer boron nitride on conductors", "design": {"channel": "h-BN", "contact": "Td-MoTe2", "face": null}, "system": "monolayer h-BN on Td-MoTe₂", "channel": "h-BN", "contact": "Td-MoTe₂", "contact_structure": "Td, of 1T′ sheets", "contact_face": "(001)", "method": "One unstrained sheet on a slab of the contact, relaxed in r²SCAN+rVV10 by our DFT code, with 0.1 eV of Gaussian smearing, from a structure that the learned potential PET-MAD had chosen and relaxed. The free sheet's HSE06 band edges, with spin–orbit shifts from r²SCAN in VASP, are placed by the electrostatic potential at the sheet's innermost atoms. The values are the cells' weighted mean.", "check_against_measurements": {"summary": "Against published spectra on nine clean conductors (graphite, and faces of Cu, Ni, Pt, Ir, Rh and Ru, such as those of Fernandez et al.), the hole barriers were all too low, by 0.49 eV on average. The change from one contact to another was 0.40 eV off (root mean square), against 0.93 for predicting no change, or 0.39 against 0.52 without Ni. Rh counts at the upper of its two bands, and Ru at an upper band that was read by eye from a figure of Brugger et al. (2008). With the value that they state, the change is 1.14 eV off, against 1.44. A tenth measured contact gave no result. The other properties, the metallic compounds and the layered conductors but graphite weren't compared. These figures are from single relaxations, with no second start close to the contact.", "properties": {"hole barrier": {"bar": "missed, with an error in a change of 1.14 eV if Ru counts at its source's own value, against a bar of 0.40 and 1.44 for predicting no change, though the least resolved change rests on the 0.40 eV that its upper band gives", "least_change_taken_as_resolved": "0.4 eV"}}}, "known_limit": "A grown sheet's large moiré, with its tightly and loosely bound regions, isn't represented. Free h-BN's calculated conduction edge lies at Γ and near the vacuum level, so it is probably a diffuse state outside the sheet, which a contact would move. It was shifted rigidly all the same. The barrier to the sheet's own band at K is about 0.5 eV higher. The relaxation finds one minimum, from a learned potential's choice, though the sheet may have both a close one and a distant one.", "limits": "This is an ideal, clean and static contact to an undoped sheet, unlike a metal that is evaporated straight onto one. The free sheet's edges are moved rigidly, which leaves out the contact's screening of the gap and the mixing of their states. Barriers read from transistors can be far lower. Only pure Fe, Co and Ni have spin, and no charge density wave is looked for. The sheet can shift one thin slab's work function by up to about 0.3 eV.", "definitions": "The electron barrier is the sheet's conduction edge less the Fermi level, and the hole barrier the Fermi level less its valence edge. The spacing is between the two facing planes of atoms. The work of separation parts the two without letting either relax.", "free_sheet": {"structure": "honeycomb", "lattice_A": [2.499, 2.499], "ionisation_energy_eV": 6.576, "electron_affinity_eV": 0.955}, "values": {"electron_barrier_eV": 3.505, "hole_barrier_eV": 2.116, "work_function_of_slab_underside_eV": 4.698, "vacuum_level_change_on_adding_sheet_eV": -0.188, "rigid_work_of_separation_J_per_m2": 0.257, "spacing_between_outer_planes_A": 3.502}, "cells": [{"contact_thickness": "2 layers", "contact_strains": [0.0249, -0.0436], "area_A2": 108.2, "weight": 0.612, "values": {"electron_barrier_eV": 3.48, "hole_barrier_eV": 2.14, "work_function_of_slab_underside_eV": 4.67, "vacuum_level_change_on_adding_sheet_eV": -0.185, "rigid_work_of_separation_J_per_m2": 0.259, "spacing_between_outer_planes_A": 3.514}, "largest_force_eV_per_A": 0.022, "structure_from_learned_potential": {"cell_A": [[-2.499, 8.658, 0.0], [-12.497, 0.0, 0.0], [0.0, 0.0, 28.923]], "symbols": ["B", "N", "B", "N", "B", "N", "B", "N", "B", "N", "B", "N", "B", "N", "B", "N", "B", "N", "B", "N", "B", "N", "B", "N", "B", "N", "B", "N", "B", "N", "B", "N", "B", "N", "B", "N", "B", "N", "B", "N", "Te", "Te", "Te", "Te", "Te", "Te", "Te", "Te", "Te", "Te", "Mo", "Mo", "Mo", "Mo", "Mo", "Mo", "Mo", "Mo", "Mo", "Mo", "Te", "Te", "Te", "Te", "Te", "Te", "Te", "Te", "Te", "Te", "Te", "Te", "Te", "Te", "Te", "Te", "Te", "Te", "Te", "Te", "Mo", "Mo", "Mo", "Mo", "Mo", "Mo", "Mo", "Mo", "Mo", "Mo", "Te", "Te", "Te", "Te", "Te", "Te", "Te", "Te", "Te", "Te"], "positions_A": [[-19.754, 5.999, 21.887], [-19.755, 7.441, 21.864], [-21.004, 8.162, 21.862], [-21.005, 9.607, 21.87], [-22.255, 10.326, 21.877], [-22.254, 11.77, 21.912], [-23.504, 12.492, 21.907], [-23.504, 13.935, 21.923], [-17.255, 5.998, 21.878], [-17.256, 7.441, 21.884], [-18.506, 8.162, 21.886], [-18.505, 9.605, 21.923], [-19.755, 10.326, 21.902], [-19.754, 11.77, 21.905], [-21.004, 12.492, 21.907], [-21.004, 13.935, 21.886], [-14.756, 5.997, 21.89], [-14.756, 7.44, 21.914], [-16.006, 8.161, 21.91], [-16.006, 9.605, 21.911], [-17.255, 10.327, 21.911], [-17.255, 11.77, 21.883], [-18.504, 12.492, 21.886], [-18.505, 13.935, 21.882], [-12.257, 5.998, 21.911], [-12.256, 7.441, 21.923], [-13.506, 8.163, 21.904], [-13.507, 9.605, 21.872], [-14.755, 10.327, 21.884], [-14.756, 11.77, 21.881], [-16.005, 12.491, 21.876], [-16.006, 13.935, 21.884], [-9.757, 5.999, 21.908], [-9.758, 7.441, 21.877], [-11.006, 8.163, 21.883], [-11.007, 9.606, 21.859], [-12.256, 10.326, 21.859], [-12.256, 11.771, 21.876], [-13.506, 12.491, 21.886], [-13.506, 13.935, 21.906], [-0.26, -0.216, 18.508], [-3.264, 1.519, 18.508], [-6.267, 3.24, 18.508], [-9.274, 4.967, 18.509], [-12.261, 6.705, 18.508], [-3.002, 4.977, 17.968], [-6.004, 6.708, 17.978], [-6.506, -0.218, 17.975], [-9.508, 1.513, 17.968], [-12.509, 3.247, 17.962], [-14.093, 6.988, 16.552], [-2.098, 0.062, 16.556], [-5.098, 1.793, 16.553], [-8.098, 3.524, 16.553], [-11.098, 5.256, 16.548], [-11.782, 1.074, 16.356], [-2.289, 2.807, 16.354], [-5.283, 4.538, 16.364], [-8.283, 6.27, 16.367], [-11.282, 8.002, 16.36], [-3.88, 6.537, 14.96], [-6.879, 8.267, 14.961], [-7.379, 1.343, 14.956], [-10.378, 3.074, 14.953], [-13.379, 4.806, 14.952], [-13.11, 8.279, 14.392], [-1.118, 1.351, 14.392], [-4.119, 3.086, 14.391], [-7.112, 4.82, 14.398], [-10.107, 6.551, 14.395], [-2.014, 6.286, 11.141], [-5.014, 8.018, 11.141], [-5.514, 1.091, 11.141], [-8.513, 2.823, 11.141], [-11.512, 4.554, 11.141], [-11.779, 1.066, 10.572], [-2.281, 2.798, 10.572], [-5.281, 4.529, 10.572], [-8.28, 6.261, 10.572], [-11.279, 7.992, 10.572], [-3.156, 7.684, 9.166], [-3.656, 0.757, 9.166], [-6.655, 2.488, 9.166], [-9.654, 4.22, 9.166], [-12.654, 5.952, 9.166], [-2.915, 4.949, 8.973], [-5.915, 6.68, 8.973], [-8.914, 8.412, 8.973], [-9.414, 1.485, 8.973], [-12.413, 3.217, 8.973], [-13.287, 8.104, 7.553], [-1.29, 1.178, 7.553], [-4.289, 2.909, 7.553], [-7.288, 4.641, 7.553], [-10.288, 6.373, 7.553], [-4.062, 6.338, 7.0], [-7.061, 8.07, 7.0], [-7.561, 1.144, 7.0], [-10.56, 2.875, 7.0], [-13.56, 4.607, 7.0]]}, "structure_after_dft": {"cell_A": [[-2.499, 8.658, 0.0], [-12.497, 0.0, 0.0], [0.0, 0.0, 28.923]], "symbols": ["B", "N", "B", "N", "B", "N", "B", "N", "B", "N", "B", "N", "B", "N", "B", "N", "B", "N", "B", "N", "B", "N", "B", "N", "B", "N", "B", "N", "B", "N", "B", "N", "B", "N", "B", "N", "B", "N", "B", "N", "Te", "Te", "Te", "Te", "Te", "Te", "Te", "Te", "Te", "Te", "Mo", "Mo", "Mo", "Mo", "Mo", "Mo", "Mo", "Mo", "Mo", "Mo", "Te", "Te", "Te", "Te", "Te", "Te", "Te", "Te", "Te", "Te", "Te", "Te", "Te", "Te", "Te", "Te", "Te", "Te", "Te", "Te", "Mo", "Mo", "Mo", "Mo", "Mo", "Mo", "Mo", "Mo", "Mo", "Mo", "Te", "Te", "Te", "Te", "Te", "Te", "Te", "Te", "Te", "Te"], "positions_A": [[-19.75, 5.995, 21.908], [-19.751, 7.438, 21.898], [-21.001, 8.159, 21.893], [-21.001, 9.603, 21.901], [-22.251, 10.323, 21.906], [-22.251, 11.767, 21.928], [-23.5, 12.488, 21.921], [-23.499, 13.931, 21.93], [-17.251, 5.994, 21.896], [-17.251, 7.438, 21.903], [-18.502, 8.159, 21.913], [-18.502, 9.602, 21.946], [-19.751, 10.323, 21.922], [-19.751, 11.766, 21.914], [-21.001, 12.489, 21.917], [-21.001, 13.931, 21.906], [-14.752, 5.994, 21.906], [-14.752, 7.437, 21.926], [-16.002, 8.159, 21.916], [-16.002, 9.602, 21.918], [-17.252, 10.324, 21.923], [-17.252, 11.767, 21.901], [-18.501, 12.489, 21.901], [-18.501, 13.932, 21.901], [-12.253, 5.995, 21.916], [-12.253, 7.438, 21.94], [-13.502, 8.16, 21.924], [-13.503, 9.602, 21.898], [-14.752, 10.325, 21.9], [-14.752, 11.767, 21.898], [-16.001, 12.488, 21.892], [-16.002, 13.931, 21.9], [-9.752, 5.995, 21.913], [-9.754, 7.437, 21.902], [-11.003, 8.16, 21.911], [-11.003, 9.602, 21.899], [-12.252, 10.324, 21.891], [-12.253, 11.767, 21.897], [-13.503, 12.488, 21.895], [-13.502, 13.932, 21.904], [-0.237, -0.23, 18.394], [-3.234, 1.506, 18.394], [-6.238, 3.233, 18.397], [-9.244, 4.962, 18.396], [-12.236, 6.691, 18.395], [-2.924, 4.996, 17.838], [-5.923, 6.729, 17.844], [-6.425, -0.197, 17.844], [-9.427, 1.534, 17.843], [-12.426, 3.266, 17.835], [-14.044, 7.013, 16.434], [-2.048, 0.087, 16.434], [-5.048, 1.819, 16.435], [-8.049, 3.552, 16.437], [-11.048, 5.283, 16.431], [-11.75, 1.089, 16.249], [-2.254, 2.822, 16.247], [-5.253, 4.553, 16.253], [-8.251, 6.285, 16.256], [-11.252, 8.018, 16.253], [-3.873, 6.567, 14.864], [-6.872, 8.298, 14.866], [-7.373, 1.373, 14.866], [-10.371, 3.104, 14.862], [-13.372, 4.836, 14.86], [-13.056, 8.339, 14.284], [-1.059, 1.412, 14.283], [-4.062, 3.144, 14.284], [-7.059, 4.876, 14.288], [-10.054, 6.611, 14.287], [-2.014, 6.286, 11.222], [-5.014, 8.018, 11.222], [-5.514, 1.091, 11.222], [-8.513, 2.823, 11.222], [-11.512, 4.554, 11.222], [-11.779, 1.066, 10.628], [-2.281, 2.798, 10.628], [-5.281, 4.529, 10.628], [-8.28, 6.261, 10.628], [-11.279, 7.992, 10.628], [-3.156, 7.684, 9.257], [-3.656, 0.757, 9.257], [-6.655, 2.488, 9.257], [-9.654, 4.22, 9.257], [-12.654, 5.952, 9.257], [-2.915, 4.949, 9.052], [-5.915, 6.68, 9.052], [-8.914, 8.412, 9.052], [-9.414, 1.485, 9.052], [-12.413, 3.217, 9.052], [-13.287, 8.104, 7.67], [-1.29, 1.178, 7.67], [-4.289, 2.909, 7.67], [-7.288, 4.641, 7.67], [-10.288, 6.373, 7.67], [-4.062, 6.338, 7.089], [-7.061, 8.07, 7.089], [-7.561, 1.144, 7.089], [-10.56, 2.875, 7.089], [-13.56, 4.607, 7.089]]}}, {"contact_thickness": "2 layers", "contact_strains": [0.0382, -0.0087], "area_A2": 113.61, "weight": 0.388, "values": {"electron_barrier_eV": 3.543, "hole_barrier_eV": 2.078, "work_function_of_slab_underside_eV": 4.743, "vacuum_level_change_on_adding_sheet_eV": -0.194, "rigid_work_of_separation_J_per_m2": 0.254, "spacing_between_outer_planes_A": 3.482}, "largest_force_eV_per_A": 0.009, "structure_from_learned_potential": {"cell_A": [[-7.498, 0.0, 0.0], [-1.25, -15.152, 0.0], [0.0, 0.0, 28.552]], "symbols": ["B", "N", "B", "N", "B", "N", "B", "N", "B", "N", "B", "N", "B", "N", "B", "N", "B", "N", "B", "N", "B", "N", "B", "N", "B", "N", "B", "N", "B", "N", "B", "N", "B", "N", "B", "N", "B", "N", "B", "N", "B", "N", "Te", "Te", "Te", "Te", "Te", "Te", "Te", "Te", "Te", "Te", "Mo", "Mo", "Mo", "Mo", "Mo", "Mo", "Mo", "Mo", "Mo", "Mo", "Te", "Te", "Te", "Te", "Te", "Te", "Te", "Te", "Te", "Te", "Te", "Te", "Te", "Te", "Te", "Te", "Te", "Te", "Te", "Te", "Mo", "Mo", "Mo", "Mo", "Mo", "Mo", "Mo", "Mo", "Mo", "Mo", "Te", "Te", "Te", "Te", "Te", "Te", "Te", "Te", "Te", "Te"], "positions_A": [[-13.192, -16.863, 21.482], [-13.192, -15.42, 21.483], [-10.692, -16.862, 21.505], [-10.692, -15.419, 21.49], [-11.942, -14.698, 21.47], [-11.942, -13.255, 21.468], [-13.19, -12.535, 21.502], [-13.191, -11.09, 21.512], [-8.192, -16.863, 21.521], [-8.193, -15.42, 21.552], [-9.442, -14.699, 21.516], [-9.442, -13.256, 21.49], [-10.692, -12.534, 21.469], [-10.692, -11.091, 21.484], [-11.94, -10.369, 21.515], [-11.941, -8.926, 21.547], [-13.191, -8.204, 21.517], [-13.191, -6.762, 21.494], [-6.943, -14.7, 21.519], [-6.943, -13.256, 21.524], [-8.193, -12.535, 21.507], [-8.192, -11.091, 21.494], [-9.443, -10.369, 21.486], [-9.442, -8.926, 21.495], [-10.691, -8.206, 21.528], [-10.692, -6.763, 21.547], [-11.942, -6.041, 21.517], [-11.942, -4.598, 21.493], [-6.943, -10.369, 21.503], [-6.942, -8.926, 21.494], [-8.193, -8.205, 21.481], [-8.192, -6.762, 21.475], [-9.442, -6.042, 21.51], [-9.442, -4.598, 21.508], [-10.693, -3.876, 21.499], [-10.692, -2.432, 21.489], [-6.943, -6.04, 21.468], [-6.943, -4.597, 21.471], [-8.191, -3.876, 21.501], [-8.192, -2.432, 21.524], [-5.693, -3.876, 21.476], [-5.694, -2.432, 21.489], [0.202, -0.059, 18.132], [-1.543, -3.092, 18.126], [-3.295, -6.118, 18.131], [-5.05, -9.154, 18.129], [-6.794, -12.181, 18.125], [-4.815, -15.208, 17.574], [-5.314, -3.086, 17.574], [-7.067, -6.116, 17.572], [-1.317, -9.147, 17.572], [-3.068, -12.177, 17.567], [-7.07, -14.049, 16.199], [-0.068, -1.922, 16.198], [-1.821, -4.956, 16.197], [-3.571, -7.985, 16.201], [-5.319, -11.014, 16.194], [-2.549, -14.476, 16.021], [-3.048, -2.352, 16.021], [-4.799, -5.384, 16.022], [-6.549, -8.413, 16.02], [-0.8, -11.444, 16.019], [-5.293, -1.197, 14.681], [-7.043, -4.227, 14.683], [-1.297, -7.258, 14.681], [-3.044, -10.286, 14.68], [-4.795, -13.32, 14.682], [-1.077, -13.307, 14.083], [-1.576, -1.185, 14.083], [-3.33, -4.213, 14.084], [-5.076, -7.244, 14.084], [-6.828, -10.273, 14.081], [-6.206, -14.516, 11.064], [-6.706, -2.394, 11.064], [-0.958, -5.424, 11.064], [-2.707, -8.455, 11.064], [-4.457, -11.485, 11.064], [-2.429, -14.53, 10.455], [-2.929, -2.409, 10.455], [-4.679, -5.439, 10.455], [-6.428, -8.469, 10.455], [-8.178, -11.5, 10.455], [-6.42, -0.569, 9.122], [-0.671, -3.599, 9.122], [-2.42, -6.629, 9.122], [-4.17, -9.66, 9.122], [-5.92, -12.69, 9.122], [-3.476, -0.144, 8.941], [-5.226, -3.174, 8.941], [-6.976, -6.204, 8.941], [-1.227, -9.235, 8.941], [-2.977, -12.265, 8.941], [-8.218, -13.455, 7.574], [-1.22, -1.333, 7.574], [-2.97, -4.364, 7.574], [-4.719, -7.394, 7.574], [-6.469, -10.424, 7.574], [-4.931, -1.353, 7.0], [-6.681, -4.384, 7.0], [-0.932, -7.414, 7.0], [-2.682, -10.444, 7.0], [-4.431, -13.475, 7.0]]}, "structure_after_dft": {"cell_A": [[-7.498, 0.0, 0.0], [-1.25, -15.152, 0.0], [0.0, 0.0, 28.552]], "symbols": ["B", "N", "B", "N", "B", "N", "B", "N", "B", "N", "B", "N", "B", "N", "B", "N", "B", "N", "B", "N", "B", "N", "B", "N", "B", "N", "B", "N", "B", "N", "B", "N", "B", "N", "B", "N", "B", "N", "B", "N", "B", "N", "Te", "Te", "Te", "Te", "Te", "Te", "Te", "Te", "Te", "Te", "Mo", "Mo", "Mo", "Mo", "Mo", "Mo", "Mo", "Mo", "Mo", "Mo", "Te", "Te", "Te", "Te", "Te", "Te", "Te", "Te", "Te", "Te", "Te", "Te", "Te", "Te", "Te", "Te", "Te", "Te", "Te", "Te", "Mo", "Mo", "Mo", "Mo", "Mo", "Mo", "Mo", "Mo", "Mo", "Mo", "Te", "Te", "Te", "Te", "Te", "Te", "Te", "Te", "Te", "Te"], "positions_A": [[-13.184, -16.863, 21.524], [-13.184, -15.42, 21.534], [-10.685, -16.863, 21.534], [-10.684, -15.42, 21.528], [-11.935, -14.699, 21.513], [-11.935, -13.256, 21.507], [-13.184, -12.535, 21.526], [-13.184, -11.091, 21.526], [-8.184, -16.863, 21.563], [-8.185, -15.42, 21.596], [-9.435, -14.699, 21.553], [-9.435, -13.256, 21.526], [-10.685, -12.534, 21.506], [-10.685, -11.091, 21.519], [-11.933, -10.369, 21.542], [-11.934, -8.926, 21.581], [-13.184, -8.205, 21.547], [-13.184, -6.762, 21.529], [-6.935, -14.7, 21.564], [-6.936, -13.256, 21.553], [-8.185, -12.534, 21.533], [-8.185, -11.091, 21.517], [-9.435, -10.369, 21.519], [-9.435, -8.926, 21.539], [-10.684, -8.205, 21.572], [-10.684, -6.762, 21.583], [-11.934, -6.041, 21.547], [-11.934, -4.598, 21.522], [-6.936, -10.369, 21.522], [-6.935, -8.927, 21.523], [-8.186, -8.205, 21.52], [-8.186, -6.762, 21.518], [-9.435, -6.042, 21.542], [-9.435, -4.598, 21.528], [-10.685, -3.876, 21.523], [-10.684, -2.433, 21.519], [-6.936, -6.041, 21.506], [-6.936, -4.597, 21.507], [-8.184, -3.876, 21.525], [-8.185, -2.432, 21.551], [-5.686, -3.875, 21.512], [-5.686, -2.432, 21.535], [0.18, -0.071, 18.053], [-1.567, -3.105, 18.051], [-3.316, -6.13, 18.052], [-5.068, -9.165, 18.052], [-6.814, -12.192, 18.051], [-4.875, -15.221, 17.494], [-5.375, -3.1, 17.494], [-7.125, -6.129, 17.493], [-1.375, -9.16, 17.494], [-3.126, -12.19, 17.494], [-7.115, -14.042, 16.12], [-0.116, -1.919, 16.119], [-1.866, -4.951, 16.117], [-3.615, -7.98, 16.121], [-5.364, -11.011, 16.117], [-2.585, -14.478, 15.942], [-3.086, -2.358, 15.942], [-4.835, -5.387, 15.942], [-6.584, -8.418, 15.942], [-0.836, -11.449, 15.942], [-5.325, -1.184, 14.606], [-7.075, -4.213, 14.605], [-1.326, -7.245, 14.605], [-3.075, -10.274, 14.606], [-4.826, -13.305, 14.605], [-1.139, -13.296, 14.004], [-1.64, -1.174, 14.004], [-3.39, -4.204, 14.003], [-5.137, -7.235, 14.004], [-6.889, -10.265, 14.003], [-6.206, -14.516, 11.097], [-6.706, -2.394, 11.097], [-0.958, -5.424, 11.097], [-2.707, -8.455, 11.097], [-4.457, -11.485, 11.097], [-2.429, -14.53, 10.486], [-2.929, -2.409, 10.486], [-4.679, -5.439, 10.486], [-6.428, -8.469, 10.486], [-8.178, -11.5, 10.486], [-6.42, -0.569, 9.158], [-0.671, -3.599, 9.158], [-2.42, -6.629, 9.158], [-4.17, -9.66, 9.158], [-5.92, -12.69, 9.158], [-3.476, -0.144, 8.968], [-5.226, -3.174, 8.968], [-6.976, -6.204, 8.968], [-1.227, -9.235, 8.968], [-2.977, -12.265, 8.968], [-8.218, -13.455, 7.614], [-1.22, -1.333, 7.614], [-2.97, -4.364, 7.614], [-4.719, -7.394, 7.614], [-6.469, -10.424, 7.614], [-4.931, -1.353, 7.03], [-6.681, -4.384, 7.03], [-0.932, -7.414, 7.03], [-2.682, -10.444, 7.03], [-4.431, -13.475, 7.03]]}}], "run_times": ["starting structure from the learned potential PET-MAD, 2 runs (100 to 102 atoms): 41 to 66 s each on 16 vCPUs (AMD EPYC).", "r²SCAN+rVV10 relaxation in our DFT code, 2 runs (100 to 102 atoms): 134 to 707 s each on 60 vCPUs (AMD EPYC).", "r²SCAN+rVV10 single point in our DFT code, 2 runs (100 to 102 atoms): 117 to 164 s each on 60 vCPUs (AMD EPYC).", "r²SCAN+rVV10 single points on the whole and its two parts in our DFT code, 2 runs (100 to 102 atoms): 101 to 183 s each on 60 vCPUs (AMD EPYC)."]}